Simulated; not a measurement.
{"formula": "AgCN4H4", "space_group": "P-1", "property": "lattice thermal conductivity", "of": {"temperature_K": 300}, "method": {"name": "the phonons' Boltzmann equation with three-phonon, four-phonon and isotope scattering, and wave-like tunnelling between branches, on forces from r²SCAN+rVV10", "program": "The DFT code, phono3py 4.13 and FourPhonon 1.3, with our own scripts for the force constants", "known_error": "In our tests near 300 K, some in PBEsol, crystals that were too anharmonic for this method or had imaginary modes came out at 0.3 to 4 times the measured value."}, "notes": ["Wavevectors q are in the reciprocal axes of the conventional cell.", "The remaining notes are on the crystal's structure and ground state.", "r²SCAN makes azides too stable beside N₂. So an azide can seem stable though the real one would release energy by giving off N₂.", "The gap in r²SCAN+rVV10 is typically 20 to 30% too narrow, by our tests."], "caution": "Some of these results are doubtful; see the notes after them.", "structure": {"cell": {"a": 5.626, "b": 5.937, "c": 6.31, "alpha": 67.57, "beta": 73.72, "gamma": 86.89}, "sites": [["Ag", "2i", 0.0712, 0.0669, 0.2413], ["C", "2i", 0.3853, 0.5728, -0.0003], ["N", "2i", 0.1774, 0.4392, 0.2069], ["N", "2i", 0.2057, 0.1759, 0.7732], ["N", "2i", 0.3639, 0.788, 0.4105], ["N", "2i", 0.4222, 0.1913, 0.679], ["H", "2i", 0.0248, 0.5406, 0.2036], ["H", "2i", 0.2163, 0.4263, 0.3593], ["H", "2i", 0.3322, 0.6063, 0.8366], ["H", "2i", 0.4268, 0.7516, -0.0008]], "relaxed_in": "r²SCAN+rVV10", "starting_structure": "a measured one from the Crystallography Open Database"}, "values": {"conductivity_W_per_m_K": null}, "ground_state": {"method": "r²SCAN+rVV10", "program": "dft", "energy_above_hull_meV_per_atom": 302, "magnetic_order": "none"}, "notes_on_the_results": {"notes": ["The conductivity isn't settled, since the calculation gives its phonons a mean width of 23.4% of their frequencies, counting none as over 100%, which is too wide for the method, whose limit is 8%. That width may be the method's error, since the crystal has stiff bonds, with phonons up to 3469 cm⁻¹, and where such bonds swing, as in a molecular ion, this method can overstate four-phonon scattering. Without four-phonon scattering, whose calculated rates are unsure once they are so high, the mean width would be 6.7%. The fitted force constants give no imaginary phonon.", "The solution itself came to 1.31 W/(m K), as a mean over directions. That and the figures below may be far off, and count as no values. In our tests, crystals that were too anharmonic mostly came out at 0.4 to 0.9 times their measured conductivities, but CuI at 4 times. The force constants were fitted to the forces in 142 randomly displaced supercells, with Born charges found by perturbation theory with r²SCAN.", "By direction, the solution came to 1.53 W/(m K) along a, 0.97 along b and 1.66 along c, and its principal values are 0.87, 1.29 and 1.77. The lowest lies 2° from the normal to a and c.", "The heat capacity is 2.09 MJ/(m³ K). In displacements as large as classical thermal motion's, the cubic forces are 17% of the harmonic ones. The strongest bonds set that figure, which says little of a loosely held atom. Over all the modes, most of which carry little heat, the phonons' widths are on average 23.4% of their frequencies, and would be 6.7% without four-phonon scattering. Four-phonon collisions make 46% of the scattering of those that carry the heat.", "Half of the heat is carried by phonons below 30 cm⁻¹, and nine tenths below 97, in a spectrum that reaches 3469 and whose widest gap runs from 2163 to 2983. Half is carried by free paths of over 5.9 nm, in modes that hold 0.58% of the heat capacity. Half is carried by phonons that are faster than 1.6 km/s, and half by those that live longer than 2.8 ps. These medians follow whichever modes still carry the heat, so more scattering can raise them. Those figures are of the mean over directions. In the worst one, half of the heat is carried by modes that hold 0.25% of the heat capacity, and the carriers' velocities have a median component that way of 1.2 km/s, and their lifetimes a median of 3.0 ps. In the best, those are 0.52%, 1.3 km/s and 2.6 ps.", "By frequency, in steps of 20 cm⁻¹ from zero, the shares of the heat are 25, 43, 13, 6, 3, 2, 2 and 2%, with 4% above 160. By branch, counted from the lowest at each wavevector, the first 6 carry 29, 32, 12, 11, 2 and 2%, and the other 54 together 12%.", "These are the 8 modes with the largest shares of the heat on this mesh of 343 wavevectors, each with its number of equivalent wavevectors, its frequency, speed and lifetime, and their joint share: branch 2 at q = (0, 0, 1/7), ×2, 14 cm⁻¹, 2.2 km/s, 17 ps, 6.3%; branch 1 at q = (0, 0, 1/7), ×2, 12 cm⁻¹, 1.6 km/s, 18 ps, 3.7%; branch 2 at q = (0, 1/7, 0), ×2, 19 cm⁻¹, 2.0 km/s, 11 ps, 3.6%; branch 1 at q = (1/7, 0, 1/7), ×2, 20 cm⁻¹, 2.1 km/s, 9.2 ps, 3.6%; branch 3 at q = (0, 1/7, 1/7), ×2, 31 cm⁻¹, 3.0 km/s, 4.8 ps, 3.5%; branch 3 at q = (0, 1/7, 0), ×2, 30 cm⁻¹, 3.2 km/s, 2.6 ps, 2.2%; branch 3 at q = (0, 0, 1/7), ×2, 29 cm⁻¹, 3.0 km/s, 2.9 ps, 2.1%; branch 1 at q = (1/7, 0, 0), ×2, 13 cm⁻¹, 1.5 km/s, 10 ps, 2.1%. The modes nearest Γ also stand for the longer waves that the mesh misses, so their shares, and those of the lowest frequencies, depend on the mesh. The four-phonon rates are sampled at random, so the lifetime and share of a mode that is scattered mostly that way can be far off.", "It would be 25% higher without four-phonon scattering, the same with one isotope of each element, and the same by relaxation times. Tunnelling between modes gives 79% of it, or 1.0 W/(m K), which is left out of the shares of the heat above. Our own correction for the longest sound waves, which phono3py's mesh samples poorly, gives 4% of the conductivity. In grains of 100 nm, whose walls scatter every phonon, it is 1.28 W/(m K), or 98% as much. That includes 1.0 W/(m K) of tunnelling, which was calculated again with the walls' scattering added to the modes' widths. Of the heat in those grains, tunnelling aside, half is carried below 31 cm⁻¹ and nine tenths below 107, and the lowest three branches carry 71%. With tunnelling, the conductivity within such a grain is 1.50 W/(m K) along a, 0.94 along b and 1.64 along c. Tunnelling isn't calculated again for the mean values without four-phonon scattering and with one isotope of each element, but is held at 1.0 W/(m K).", "By the fitted force constants, the lowest optical mode at Γ is 43 cm⁻¹, with 95% of its kinetic energy on Ag; and the lowest mode of the waves that double the cell, at q = (1/2, 1/2, 0), is 32 cm⁻¹, moving the atoms mostly along c, with 93% of its kinetic energy on Ag. Under 40 cm⁻¹ the fit can be off by tens of cm⁻¹, and can hide a weak instability. A mode can be low because its atoms are heavy, so these shares needn't show which atom is held most loosely.", "At 300 K its phonons are strongly damped. Heat then also shifts their frequencies, which is left out, and can change the value by a third or more. The widths and the four-phonon share may be too high, and the conductivity too low, since the crystal has stiff bonds, with phonons up to 3469 cm⁻¹, and where such bonds swing, as in a molecular ion, this method can overstate four-phonon scattering. Hydrogen's zero-point motion is large, and its effect on the force constants is left out. In our test, r²SCAN gave LiH 1.5 times its measured conductivity, and NaH 3 times a pressed pellet's.", "A separate calculation of its harmonic spectrum, by frozen waves, found no imaginary mode at its own wavevectors.", "The remaining notes are on the crystal's structure and ground state.", "Its volume ends 10% smaller than in the measured structure from which it began."]}, "run_times": {"this_property": ["Drawing of randomly displaced supercells: 4 s on 4 vCPUs (AMD EPYC).", "r²SCAN+rVV10 single point, 132 runs: from 5 s (100 atoms, 4 k-points) to 15 s (100 atoms, 6 k-points) on 16 vCPUs (AMD EPYC), summing to 19 min.", "r²SCAN+rVV10 single point, 14 runs (60 atoms, 4 k-points): 12 to 17 s each on 4 vCPUs (AMD EPYC), summing to 3.5 min.", "r²SCAN DFPT permittivity and Born charges with their ground state (20 atoms, 48 k-points, further k-points of its own for the field's response): 13 s on 16 vCPUs (AMD EPYC).", "phono3py and FourPhonon, phonon Boltzmann transport with three-phonon scattering and randomly sampled four-phonon processes, after a fit of force constants to given forces (20 atoms, 343 three-phonon q-points): 12 min on 16 vCPUs (AMD EPYC).", "Together these used 8.4 vCPU-hours."]}}